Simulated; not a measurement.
{"formula": "La3Pd3Ag", "space_group": "C2/m", "property": "electric field gradients and quadrupole couplings", "method": {"name": "r²SCAN", "program": "our DFT code", "known_error": "In our tests on 74 crystals, 83 quadrupole couplings of various elements lay typically 10% from the measured ones, and within 25% four times in five, though small ones can be far off."}, "notes": ["The gradients are for atoms at rest. Vzz is the tensor's principal value of largest size. A coupling is the size of eQVzz/h, for the isotope's tabulated quadrupole moment Q (Stone, IAEA, INDC(NDS)-0833, 2021). A site's number counts its element's sites in the structure's order."], "caution": "Some of these results are doubtful; see the notes after them.", "values": {"sites": {"La1": {"Vzz_1e21_V_per_m2": -7.38, "asymmetry": 0.28, "Vzz_axis": "along b", "isotope": "139La", "quadrupole_coupling_size_MHz": 36.8, "highest_NQR_line_MHz": 7.82}, "La2": {"Vzz_1e21_V_per_m2": -2.42, "asymmetry": 0.66, "Vzz_axis": "along b", "isotope": "139La", "quadrupole_coupling_size_MHz": 12.1, "highest_NQR_line_MHz": 2.46}, "La3": {"Vzz_1e21_V_per_m2": -3.06, "asymmetry": 0.38, "Vzz_axis": "at 50° to its shortest bond (to Pd)", "isotope": "139La", "quadrupole_coupling_size_MHz": 15.2, "highest_NQR_line_MHz": 3.21}, "Pd1": {"Vzz_1e21_V_per_m2": -13.6, "asymmetry": 0.59, "isotope": "105Pd", "quadrupole_coupling_size_MHz": 217, "highest_NQR_line_MHz": 61.5}, "Pd2": {"Vzz_1e21_V_per_m2": -10.1, "asymmetry": 0.91, "isotope": "105Pd", "quadrupole_coupling_size_MHz": 161, "highest_NQR_line_MHz": 43.3}, "Pd3": {"Vzz_1e21_V_per_m2": -12.3, "asymmetry": 0.76, "isotope": "105Pd", "quadrupole_coupling_size_MHz": 197, "highest_NQR_line_MHz": 54.1}, "Ag": {"Vzz_1e21_V_per_m2": 1.28, "asymmetry": 0.43}}}, "structure": {"cell": {"a": 12.249, "b": 4.145, "c": 14.675, "beta": 111.39}, "sites": [["La", "4i", 0.026, 0, 0.3832], ["La", "4i", 0.1029, 0, 0.9239], ["La", "4i", 0.2315, 0, 0.2301], ["Pd", "4i", 0.3762, 0, 0.9226], ["Pd", "4i", 0.3825, 0, 0.4461], ["Pd", "4i", 0.4862, 0, 0.7726], ["Ag", "4i", 0.2701, 0, 0.5907]], "relaxed_in": "r²SCAN", "starting_structure": "a calculated one from the Alexandria database"}, "ground_state": {"method": "r²SCAN", "program": "our DFT code", "energy_above_hull_meV_per_atom": 46, "magnetic_order": "none"}, "notes_on_the_results": {"notes": ["At La2, a coarser mesh of k-points changes the gradient by 6%.", "The gradient at Pd1, Pd2 and Pd3 is what is left of large parts that cancel. In our repeats of gradients over 0.3 × 10²¹ V/m² that passed our other checks, our DFT code's and VASP's sizes differed by over a quarter at 3 of 36 sites of Pd and 12 of 55 of Pt.", "At Pd1, Pd2, Pd3 and Ag, a coarser mesh of k-points may change the gradient by up to a quarter, or by 0.04 × 10²¹ V/m² where it is small.", "Where the asymmetry is near 1, Vzz's sign and axis say little."]}, "run_times": {"this_property": ["Our DFT code, r²SCAN single point with electric field gradients, 2 runs (14 atoms): 31 s (288 k-points) and 37 s (675 k-points) on 16 vCPUs."]}}